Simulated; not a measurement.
{"formula": "K3Mg2CdH9", "space_group": "P-3m1", "property": "refractive index and optical absorption", "method": {"name": "r²SCAN by independent particles, moved to HSE06's gap, without excitons, local fields, phonons or spin–orbit coupling", "program": "dft", "known_error": "In our tests on 54 crystals with direct gaps over 1.2 eV, it missed the refractive index measured below the gap by 3% on average, while Abbe numbers were about a quarter too high, and absorption near the edge was often only half the measured."}, "notes": ["The onsets share the error of HSE06's gap. In our tests on 150 semiconductors to which it gave 1 to 4 eV, HSE06 missed the measured gap by 0.3 eV on average, and was up to about 1 eV too narrow in ionic ones.", "The remaining notes are on the crystal's structure and ground state.", "The gap in r²SCAN is typically 20 to 30% too narrow, by our tests."], "caution": "Some of these results are doubtful; see the notes after them.", "structure": {"cell": {"a": 5.697, "c": 6.979}, "sites": [["K", "1a", 0, 0, 0], ["K", "2d", "1/3", "2/3", 0.3363], ["Mg", "2d", "1/3", "2/3", 0.8386], ["Cd", "1b", 0, 0, 0.5], ["H", "3e", 0.5, 0, 0], ["H", "6i", 0.169, 0.831, 0.6704]], "relaxed_in": "r²SCAN", "starting_structure": "a calculated one from the Alexandria database"}, "values": {"refractive_index_at_long_wavelengths": 1.88, "electronic_permittivity": 3.53, "refractive_index_at_589_nm": 1.94, "birefringence_at_long_wavelengths": 0.003, "birefringence_at_589_nm": 0.006, "abbe_number": null, "onset_of_direct_absorption_at_1_per_μm_eV": 4.48, "onset_above_band_gap_eV": 2.4, "onset_of_direct_absorption_at_10_per_μm_eV": 5.17, "direct_absorption_at_589_nm_per_μm": 0, "efficiency_of_an_ideal_solar_cell_0.5_μm_thick_by_direct_absorption_percent": 0.8}, "ground_state": {"method": "r²SCAN", "program": "dft", "energy_above_hull_meV_per_atom": 28, "magnetic_order": "none"}, "notes_on_the_results": {"notes": ["Every transition is moved up by 0.53 eV, which makes the least direct gap 2.91 eV, as in HSE06. The band gap in HSE06 is 2.08 eV, and without phonons nothing is absorbed between the two.", "The transition across r²SCAN's least direct gap, at A, is forbidden or nearly so: its Kane energy 2|p|²/m is under 0.01 eV. The first transition at that point whose mean Kane energy is 1 eV or more lies 2.05 eV higher.", "Direct absorption that is under 1 per μm, but can still matter in a thick piece, begins at the least direct gap of 2.91 eV.", "Some polarisation reaches 1 per μm at 3.98 eV, and at 4.90 eV all of them do, a spread of 0.92 eV. By axis, it is first reached at 3.98 eV across c and 4.90 eV along c.", "Up to 10 eV, the mean ε₂, smoothed by 0.1 eV, has peaks of 10 at 6.0 eV and 2.5 at 9.3 eV.", "The mean index rises by 0.0474 from 656 to 486 nm, for an Abbe number of 19.9, which doesn't count, since with phonons the crystal would absorb some of that light across its indirect gap.", "Sunlight (AM1.5G) offers 12.9 mA/cm² above the band gap of 2.08 eV, of which a film 500 nm thick on a mirror, with no reflection at its front, absorbs 0.5 by direct transitions. With only the radiative loss of a perfect absorber with that gap, a film's efficiency would be 0.8%. With so indirect a gap a real film also absorbs with a phonon's help, as silicon does, and could be far more efficient."]}, "run_times": {"this_property": ["HSE06 single point (15 atoms, 4×4×4 k-mesh): 11 s on 16 vCPUs (Intel Xeon).", "r²SCAN single point with independent-particle optics (15 atoms, 100 k-points, 82 bands, k·p interpolation between the k-points): 40 s on 4 vCPUs (Intel Xeon).", "r²SCAN single point with independent-particle optics (15 atoms, 100 k-points, 1 k-point for the optics, 22 empty bands): 13 s on 4 vCPUs (Intel Xeon).", "Together these used 6.5 vCPU-minutes."]}}